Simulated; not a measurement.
{"formula": "SrS2", "space_group": "C2/c", "property": "effective masses", "method": {"name": "r²SCAN+rVV10 without spin–orbit coupling or phonons, as the bare bands' conductivity masses, averaged over each edge's carriers at 300 K", "program": "The DFT code and BoltzTraP2 26.3.1", "known_error": "In our tests against HSE06 with spin–orbit coupling, r²SCAN's mean masses were 8% off for the electrons of 12 semiconductors and 13% off for the holes of nine, which were mostly too light."}, "notes": ["A carrier's mass is the harmonic mean over directions.", "The distance to the next band is the least at one k-point, among the states within 0.1 eV of the edge.", "Coordinates of k are in the reciprocal axes of the conventional cell.", "The remaining notes are on the crystal's structure and ground state.", "The gap in r²SCAN+rVV10 is typically 20 to 30% too narrow, by our tests."], "caution": "The crystal's structure or ground state is in some doubt; see the notes after the results.", "values": {"electron_mass_mₑ": 0.4, "electron_masses_by_direction_mₑ": {"along a": 0.17, "along b": 0.64, "normal to the ab plane": 8.9}, "electron_density_of_states_mass_mₑ": 2.0, "effective_density_of_conduction_states_at_300_K_per_cm3": 7.3e+19, "conduction_bottom_at": "zone-boundary point k = (1, 0, 0)", "distance_to_the_next_conduction_band_eV": 0.17, "hole_mass_mₑ": 1.3, "hole_masses_by_direction_mₑ": {"along a": 0.68, "along b": 1.6, "normal to the ab plane": 6.7}, "hole_density_of_states_mass_mₑ": 3.3, "effective_density_of_valence_states_at_300_K_per_cm3": 1.5e+20, "valence_top_at": "zone-boundary point k = (0.5, 0.5, −0.5)", "distance_to_the_next_valence_band_eV": 0.22}, "structure": {"cell": {"a": 9.04, "b": 4.529, "c": 8.411, "beta": 118.46}, "sites": [["Sr", "4e", 0, 0.1357, 0.25], ["S", "8f", 0.1605, 0.3641, 0.0247]], "relaxed_in": "r²SCAN+rVV10", "starting_structure": "a calculated one from the Alexandria database"}, "ground_state": {"method": "r²SCAN+rVV10", "program": "dft", "energy_above_hull_meV_per_atom": 18, "magnetic_order": "none"}, "notes_on_the_results": {"notes": ["The remaining notes are on the crystal's structure and ground state.", "Another structure of this formula, a measured one (COD 2107167) in space group I4/mcm, lies 14 meV per atom below the crystal."]}, "run_times": {"this_property": ["r²SCAN+rVV10 single point with band energies (6 atoms, 60 k-points, bands at 104 k-points): 10 s on 4 vCPUs (AMD EPYC).", "r²SCAN+rVV10 single point with band energies, 4 runs (6 atoms, 60 k-points): from 5 s (bands at 264 k-points) to 9 s (bands at 320 k-points) on 16 vCPUs (AMD EPYC), summing to 29 s.", "BoltzTraP2, band interpolation and Boltzmann transport (6 atoms, 4 bands, 611 irreducible k-points): 13 s on 4 vCPUs (AMD EPYC).", "Together these used 9.3 vCPU-minutes."]}}